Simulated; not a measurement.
{"material": "amorphous Hf₀.₉Be₀.₁O₁.₉ on monolayer MoSe₂", "family": "amorphous insulators on monolayer channels", "design": {"channel": "MoSe2", "host": "Hf", "guest": "Be", "share": 0.1, "nitrogen": 0}, "what": "one periodic stack of amorphous Hf₀.₉Be₀.₁O₁.₉ and monolayer MoSe₂, with two interfaces", "formula": "Be4Hf37Mo12H8O82Se24", "method": "A stack is periodic, with one perfect trigonal prismatic sheet of 12 formula units between the two faces of a film of the insulator. The film was melted and quenched alone by the learned potential PET-MAD, with every mass set to 25 u, and four hydrogens on each face, which extra anions balance (two H₂O in an oxide). Restraints kept it within 21 Å, the anions apart, and each hydrogen on an anion near its face. That potential, with D3's dispersion, laid the sheet on the film and set the stack's height. Then r²SCAN+rVV10 relaxed its atoms for up to about eight steps at Γ, and r²SCAN at one other k-point lined up the sheet and the film's middle by the potentials at their atoms. The insulator's edges are medians over 6 cells of the glass alone, which PET-MAD quenched and r²SCAN relaxed. They are from PBE0 with 1/ε∞ of exact exchange, in one snapshot of PET-MAD's zero-point and 300 K vibrations. The sheet is cut from the 2H crystal, as r²SCAN+rVV10 relaxes that. Its edges are the free sheet's in HSE06, each moved as spin–orbit coupling moves r²SCAN's. The code is our DFT code, but for the crystal, the spin–orbit shifts and the glass's ε∞, which are VASP's.", "check_against_measurements": {"summary": "This method failed its check, against 20 barriers for holes by photoemission on MoS₂ and WS₂ of one or more layers. A change of insulator was 1.31 eV off (root mean square), where 0.5 was allowed and predicting no change gives 1.28. The values were 1.0 eV off, and the worst, one each of TiO₂ and ZnO, 2.5 eV. Three changes of channel on silica were 0.95 eV off, against 0.57. Six conduction edges by internal photoemission were from 0.4 eV too low to 1.4 eV too high. These figures are from before hydrogen was tethered to the anions in the melt. The channel's gap, which the barrier for electrons subtracts, is unchecked, as are the density, the permittivity and the bonds.", "properties": {}}, "caveats": ["The barriers rest on the dipoles of the film's faces, which the potential and the assumed amount of hydrogen set, and the standard errors leave that out. The potential feels no long-range field, and nothing keeps a film unpolarised. So a stack's barriers are for the film's middle, between faces whose own can differ by 2 eV. An insulator that is grown on a sheet may meet it quite differently, and its screening of the sheet's gap isn't included.", "A stack has a gap if r²SCAN gives it over 0.3 eV at its one k-point. The others are averaged in, and the mean is unsound if they are the majority.", "By our own rule, a cell is partly crystallised if its cations' strongest Bragg peak is over half a perfect crystal's. Glassy ones have 0.15 to 0.4 of it, and some lie between.", "The hybrid's gaps of these glasses can miss those of real films by about 2 eV either way. Silica's is 9.9 eV against a measured 8.9 (Afanas'ev and Stesmans, 2000).", "The quick quench leaves defects in some films, such as molecules of water, or silicon with under four anions."], "this_stack": {"electron_barrier_ev": 1.662, "hole_barrier_ev": 2.629, "r2scan_gap_at_one_k_point_ev": 1.999}, "mean_of_all_stacks": {"electron_barrier_ev": 1.829, "hole_barrier_ev": 2.462, "percent_with_a_gap": 100.0}, "partly_crystallised": false, "strongest_bragg_peak_of_the_cations": 0.243, "closest_pair_across_without_hydrogen": {"atoms": "Se–O", "angstrom": 2.84}, "hydrogens_on_no_anion": 0, "oxygens_with_two_or_more_hydrogens": 0, "quench_ps": 13.8, "structure_from_learned_potential": {"lattice_angstrom": [[11.46, 0.0, 0.0], [-5.73, 9.924, 0.0], [0.0, 0.0, 26.089]], "sites_fractional": [["Mo", 0.1786, 0.6635, 0.0656], ["Se", 0.8451, 0.3303, 0.0024], ["Se", 0.845, 0.3306, 0.1287], ["Mo", 0.3449, 0.997, 0.0659], ["Se", 0.0119, 0.6639, 0.0021], ["Se", 0.0121, 0.664, 0.1289], ["Mo", 0.18, 0.164, 0.0661], ["Se", 0.845, 0.8313, 0.0025], ["Se", 0.8454, 0.8305, 0.1294], ["Mo", 0.3461, 0.4971, 0.0654], ["Se", 0.0133, 0.1639, 0.0037], ["Se", 0.0125, 0.1647, 0.1294], ["Mo", 0.5115, 0.83, 0.0665], ["Se", 0.1787, 0.4971, 0.002], ["Se", 0.1805, 0.4976, 0.1285], ["Mo", 0.512, 0.3308, 0.0658], ["Se", 0.1788, 0.9972, 0.0025], ["Se", 0.1783, 0.9968, 0.1292], ["Mo", 0.6788, 0.6642, 0.0659], ["Se", 0.3456, 0.33, 0.0022], ["Se", 0.3457, 0.3312, 0.1292], ["Mo", 0.8445, 0.9967, 0.0663], ["Se", 0.5127, 0.665, 0.0025], ["Se", 0.5115, 0.6629, 0.1294], ["Mo", 0.6778, 0.1631, 0.0659], ["Se", 0.3458, 0.8306, 0.0026], ["Se", 0.344, 0.8299, 0.1294], ["Mo", 0.8451, 0.4977, 0.0657], ["Se", 0.5118, 0.1635, 0.0025], ["Se", 0.5114, 0.164, 0.1292], ["Mo", 0.0118, 0.8307, 0.0657], ["Se", 0.6786, 0.4976, 0.0024], ["Se", 0.6787, 0.4976, 0.1293], ["Mo", 0.0128, 0.3314, 0.0659], ["Se", 0.6769, 0.9955, 0.0033], ["Se", 0.6782, 0.9974, 0.1298], ["Hf", 0.9624, 0.961, 0.3842], ["Hf", 0.9676, 0.3947, 0.7772], ["O", 0.8247, 0.9067, 0.3323], ["Hf", 0.256, 0.7102, 0.3779], ["O", 0.5921, 0.4308, 0.4364], ["O", 0.8777, 0.7492, 0.4144], ["O", 0.8111, 0.6416, 0.3032], ["O", 0.5571, 0.6601, 0.3987], ["Hf", 0.6621, 0.7169, 0.7127], ["Hf", 0.0003, 0.1255, 0.5386], ["O", 0.4414, 0.0045, 0.608], ["Hf", 0.3007, 0.6542, 0.7181], ["O", 0.0893, 0.6219, 0.4316], ["O", 0.0271, 0.2747, 0.8161], ["O", 0.2635, 0.4671, 0.2816], ["Hf", 0.9545, 0.8608, 0.7758], ["O", 0.1012, 0.3146, 0.5657], ["Hf", 0.8336, 0.7922, 0.4838], ["O", 0.3292, 0.6738, 0.6488], ["O", 0.1561, 0.0335, 0.7867], ["Hf", 0.8695, 0.3423, 0.5581], ["Hf", 0.9146, 0.4296, 0.4375], ["Hf", 0.8286, 0.1089, 0.8318], ["Hf", 0.0521, 0.7186, 0.5739], ["O", 0.4133, 0.094, 0.507], ["O", 0.0927, 0.8681, 0.6253], ["O", 0.8026, 0.9492, 0.5211], ["Hf", 0.2778, 0.9788, 0.7509], ["O", 0.9693, 0.2407, 0.7217], ["O", 0.0159, 0.5227, 0.8331], ["Hf", 0.6395, 0.8456, 0.3599], ["O", 0.0117, 0.527, 0.5314], ["O", 0.6798, 0.0118, 0.3025], ["O", 0.9589, 0.7554, 0.8344], ["O", 0.538, 0.4632, 0.3206], ["O", 0.3928, 0.5369, 0.5908], ["O", 0.1964, 0.8769, 0.527], ["Hf", 0.4348, 0.9967, 0.4305], ["O", 0.3345, 0.7832, 0.4542], ["O", 0.0811, 0.8946, 0.3526], ["Be", 0.354, 0.6617, 0.5919], ["O", 0.6626, 0.2701, 0.5668], ["O", 0.3215, 0.5133, 0.4836], ["O", 0.9235, 0.0142, 0.803], ["O", 0.6468, 0.9573, 0.8122], ["O", 0.8634, 0.1922, 0.5161], ["O", 0.5221, 0.3323, 0.7636], ["O", 0.3031, 0.2711, 0.631], ["O", 0.9209, 0.2999, 0.3145], ["Hf", 0.2918, 0.3472, 0.5632], ["Hf", 0.4003, 0.5375, 0.337], ["Hf", 0.9415, 0.6735, 0.3541], ["Hf", 0.1351, 0.0515, 0.6412], ["O", 0.0923, 0.8065, 0.74], ["O", 0.842, 0.2554, 0.6268], ["O", 0.5616, 0.994, 0.494], ["O", 0.0562, 0.1607, 0.3889], ["O", 0.0391, 0.4882, 0.2278], ["O", 0.724, 0.9182, 0.7081], ["Hf", 0.9597, 0.6235, 0.7042], ["O", 0.4229, 0.7311, 0.3428], ["O", 0.8422, 0.7134, 0.715], ["O", 0.819, 0.2247, 0.4159], ["Hf", 0.5619, 0.9378, 0.747], ["O", 0.6393, 0.684, 0.5068], ["O", 0.477, 0.7884, 0.5614], ["Hf", 0.573, 0.293, 0.4961], ["Hf", 0.2091, 0.0438, 0.4952], ["Hf", 0.505, 0.5383, 0.4614], ["O", 0.0109, 0.9787, 0.475], ["O", 0.0984, 0.554, 0.7286], ["O", 0.347, 0.8373, 0.7368], ["Hf", 0.1945, 0.5929, 0.4908], ["Hf", 0.6414, 0.2623, 0.7486], ["Hf", 0.0896, 0.1799, 0.7631], ["O", 0.0136, 0.0417, 0.7026], ["O", 0.7783, 0.2436, 0.8001], ["O", 0.7724, 0.9173, 0.4252], ["O", 0.8514, 0.482, 0.3778], ["O", 0.4947, 0.7227, 0.7419], ["Be", 0.2394, 0.9869, 0.3658], ["O", 0.3658, 0.3901, 0.3952], ["O", 0.5719, 0.2652, 0.6752], ["Hf", 0.1776, 0.3288, 0.4246], ["O", 0.6043, 0.9963, 0.3943], ["O", 0.2159, 0.502, 0.375], ["O", 0.595, 0.6899, 0.2947], ["O", 0.461, 0.3744, 0.5212], ["O", 0.1661, 0.1041, 0.5642], ["O", 0.6437, 0.72, 0.6307], ["Be", 0.6641, 0.5947, 0.3028], ["O", 0.101, 0.6386, 0.3261], ["O", 0.9088, 0.7249, 0.5347], ["O", 0.9612, 0.5872, 0.6318], ["O", 0.5492, 0.1979, 0.4247], ["O", 0.1923, 0.2313, 0.4878], ["O", 0.2904, 0.0907, 0.6932], ["Hf", 0.7387, 0.1892, 0.3436], ["Hf", 0.8545, 0.0971, 0.6703], ["O", 0.622, 0.2599, 0.3262], ["O", 0.3367, 0.143, 0.3392], ["Hf", 0.7377, 0.0532, 0.4615], ["O", 0.4832, 0.07, 0.7692], ["O", 0.5169, 0.5211, 0.6832], ["Hf", 0.6202, 0.1523, 0.6303], ["O", 0.2667, 0.0304, 0.4253], ["O", 0.3264, 0.9073, 0.3651], ["Hf", 0.6621, 0.8496, 0.5768], ["O", 0.7345, 0.7571, 0.7883], ["O", 0.2423, 0.697, 0.5597], ["O", 0.2671, 0.3192, 0.7392], ["O", 0.6747, 0.1128, 0.7041], ["O", 0.0669, 0.3959, 0.4605], ["O", 0.833, 0.4429, 0.737], ["O", 0.8286, 0.1112, 0.9057], ["O", 0.7782, 0.3833, 0.4905], ["Hf", 0.0909, 0.4639, 0.2965], ["Hf", 0.3902, 0.9067, 0.5448], ["Hf", 0.513, 0.3143, 0.369], ["O", 0.9505, 0.0548, 0.611], ["Hf", 0.4171, 0.32, 0.7005], ["O", 0.6859, 0.0046, 0.6153], ["Be", 0.508, 0.5796, 0.6302], ["H", 0.3543, 0.1344, 0.3037], ["H", 0.5926, 0.7253, 0.2615], ["H", 0.9498, 0.4653, 0.2177], ["H", 0.7474, 0.017, 0.2791], ["H", 0.0106, 0.6039, 0.8367], ["H", 0.9082, 0.1644, 0.9259], ["H", 0.7011, 0.8076, 0.8069], ["H", 0.883, 0.7152, 0.8573]]}, "structure_after_r2scan": {"lattice_angstrom": [[11.46, 0.0, 0.0], [-5.73, 9.924, 0.0], [0.0, 0.0, 26.089]], "sites_fractional": [["Mo", 0.1884, 0.6767, 0.0841], ["Se", 0.8542, 0.3432, 0.0204], ["Se", 0.8538, 0.3423, 0.1476], ["Mo", 0.3546, 0.0101, 0.0844], ["Se", 0.0213, 0.677, 0.0205], ["Se", 0.0218, 0.6785, 0.1471], ["Mo", 0.1885, 0.1772, 0.0842], ["Se", 0.8544, 0.844, 0.0205], ["Se", 0.8551, 0.844, 0.1482], ["Mo", 0.3556, 0.5099, 0.0838], ["Se", 0.021, 0.1768, 0.0207], ["Se", 0.0217, 0.1777, 0.148], ["Mo", 0.5213, 0.8435, 0.0847], ["Se", 0.1885, 0.5103, 0.0202], ["Se", 0.1904, 0.5102, 0.147], ["Mo", 0.5213, 0.3434, 0.0844], ["Se", 0.1885, 0.0106, 0.0205], ["Se", 0.1879, 0.0105, 0.148], ["Mo", 0.6887, 0.6773, 0.0845], ["Se", 0.3552, 0.3431, 0.0203], ["Se", 0.3548, 0.3437, 0.1481], ["Mo", 0.8543, 0.0101, 0.0845], ["Se", 0.5224, 0.6778, 0.0207], ["Se", 0.5214, 0.6763, 0.1482], ["Mo", 0.6875, 0.1764, 0.0842], ["Se", 0.3553, 0.8437, 0.0208], ["Se", 0.354, 0.843, 0.1483], ["Mo", 0.8546, 0.51, 0.0842], ["Se", 0.5211, 0.1766, 0.0206], ["Se", 0.5212, 0.1768, 0.1482], ["Mo", 0.0213, 0.8444, 0.084], ["Se", 0.688, 0.5104, 0.0208], ["Se", 0.6882, 0.5101, 0.1482], ["Mo", 0.0216, 0.3441, 0.0841], ["Se", 0.687, 0.0093, 0.0209], ["Se", 0.6881, 0.0104, 0.1484], ["Hf", 0.9699, 0.9714, 0.3786], ["Hf", 0.9566, 0.3728, 0.7653], ["O", 0.8306, 0.9177, 0.3275], ["Hf", 0.2643, 0.7202, 0.3748], ["O", 0.5966, 0.4384, 0.4339], ["O", 0.877, 0.7575, 0.4076], ["O", 0.8204, 0.6465, 0.2987], ["O", 0.5659, 0.6712, 0.3956], ["Hf", 0.6503, 0.6973, 0.7047], ["Hf", 0.9982, 0.135, 0.536], ["O", 0.4287, 0.9885, 0.6027], ["Hf", 0.2897, 0.635, 0.712], ["O", 0.0988, 0.6287, 0.4279], ["O", 0.0163, 0.2551, 0.8075], ["O", 0.2706, 0.4742, 0.2786], ["Hf", 0.9433, 0.8389, 0.7644], ["O", 0.1064, 0.3196, 0.5628], ["Hf", 0.8332, 0.8023, 0.4758], ["O", 0.3307, 0.68, 0.6444], ["O", 0.1445, 0.0079, 0.7797], ["Hf", 0.8577, 0.3574, 0.5616], ["Hf", 0.9167, 0.4381, 0.4407], ["Hf", 0.8234, 0.0928, 0.8271], ["Hf", 0.0421, 0.7107, 0.5636], ["O", 0.4072, 0.0924, 0.5035], ["O", 0.0724, 0.845, 0.6189], ["O", 0.804, 0.9568, 0.5173], ["Hf", 0.264, 0.9543, 0.7434], ["O", 0.9637, 0.221, 0.7137], ["O", 0.0181, 0.5089, 0.8186], ["Hf", 0.6472, 0.8589, 0.3562], ["O", 0.0073, 0.5246, 0.5193], ["O", 0.684, 0.0245, 0.3005], ["O", 0.9506, 0.7265, 0.8204], ["O", 0.5484, 0.4747, 0.3173], ["O", 0.3818, 0.5325, 0.5866], ["O", 0.1874, 0.8712, 0.5202], ["Hf", 0.4392, 0.0058, 0.4264], ["O", 0.3407, 0.7931, 0.4518], ["O", 0.0874, 0.9021, 0.3484], ["Be", 0.3462, 0.6594, 0.5873], ["O", 0.6494, 0.2645, 0.5657], ["O", 0.325, 0.5159, 0.4772], ["O", 0.9133, 0.9934, 0.797], ["O", 0.6411, 0.9422, 0.8053], ["O", 0.8628, 0.2065, 0.5161], ["O", 0.518, 0.3206, 0.7581], ["O", 0.2957, 0.2575, 0.6261], ["O", 0.9307, 0.3075, 0.3168], ["Hf", 0.2913, 0.3427, 0.56], ["Hf", 0.4109, 0.5489, 0.3325], ["Hf", 0.9475, 0.6799, 0.3511], ["Hf", 0.1237, 0.034, 0.6356], ["O", 0.0793, 0.7847, 0.7268], ["O", 0.8285, 0.2413, 0.6229], ["O", 0.5637, 0.002, 0.4917], ["O", 0.0675, 0.1713, 0.3835], ["O", 0.0375, 0.5065, 0.2335], ["O", 0.7119, 0.8983, 0.7015], ["Hf", 0.9455, 0.5991, 0.6908], ["O", 0.4319, 0.742, 0.3393], ["O", 0.8268, 0.686, 0.7044], ["O", 0.8174, 0.2362, 0.4164], ["Hf", 0.5507, 0.9163, 0.7416], ["O", 0.6394, 0.6951, 0.5029], ["O", 0.4656, 0.7796, 0.5531], ["Hf", 0.5693, 0.2954, 0.4941], ["Hf", 0.2041, 0.0425, 0.4899], ["Hf", 0.5089, 0.5448, 0.4563], ["O", 0.0111, 0.9827, 0.4662], ["O", 0.0841, 0.5327, 0.7138], ["O", 0.3325, 0.8115, 0.7366], ["Hf", 0.1988, 0.5939, 0.4855], ["Hf", 0.6295, 0.2425, 0.7431], ["Hf", 0.0779, 0.1556, 0.7574], ["O", 0.001, 0.0116, 0.6979], ["O", 0.771, 0.2266, 0.7926], ["O", 0.7785, 0.9315, 0.4209], ["O", 0.8565, 0.4949, 0.3809], ["O", 0.4838, 0.7005, 0.7357], ["Be", 0.2459, 0.9968, 0.3611], ["O", 0.3753, 0.4005, 0.3914], ["O", 0.5567, 0.2427, 0.6703], ["Hf", 0.1862, 0.3361, 0.4209], ["O", 0.6106, 0.0084, 0.392], ["O", 0.2276, 0.5139, 0.3716], ["O", 0.6051, 0.7, 0.2908], ["O", 0.4646, 0.3831, 0.5187], ["O", 0.1544, 0.0928, 0.5591], ["O", 0.6329, 0.7084, 0.6231], ["Be", 0.674, 0.6049, 0.2982], ["O", 0.1077, 0.6466, 0.3248], ["O", 0.9034, 0.7243, 0.5248], ["O", 0.9331, 0.5482, 0.6154], ["O", 0.55, 0.2059, 0.4224], ["O", 0.1955, 0.2347, 0.4847], ["O", 0.2783, 0.0694, 0.686], ["Hf", 0.7461, 0.2006, 0.343], ["Hf", 0.8389, 0.0787, 0.6642], ["O", 0.6347, 0.2756, 0.3244], ["O", 0.3451, 0.153, 0.3353], ["Hf", 0.7415, 0.0648, 0.461], ["O", 0.4707, 0.0502, 0.7612], ["O", 0.5063, 0.5028, 0.6751], ["Hf", 0.6085, 0.1331, 0.6247], ["O", 0.2698, 0.0386, 0.4205], ["O", 0.3322, 0.9157, 0.3614], ["Hf", 0.6496, 0.8333, 0.5672], ["O", 0.7282, 0.7392, 0.7793], ["O", 0.2312, 0.6908, 0.5556], ["O", 0.257, 0.2938, 0.7342], ["O", 0.6629, 0.0921, 0.6981], ["O", 0.0711, 0.3986, 0.4541], ["O", 0.8223, 0.4225, 0.7259], ["O", 0.8219, 0.091, 0.9006], ["O", 0.7715, 0.3923, 0.492], ["Hf", 0.0999, 0.4701, 0.2978], ["Hf", 0.382, 0.9009, 0.5374], ["Hf", 0.5213, 0.3256, 0.3657], ["O", 0.9516, 0.0578, 0.6076], ["Hf", 0.4096, 0.3019, 0.6948], ["O", 0.676, 0.9882, 0.6082], ["Be", 0.4988, 0.5687, 0.6239], ["H", 0.3579, 0.1493, 0.2989], ["H", 0.6055, 0.7369, 0.2575], ["H", 0.9782, 0.5434, 0.2318], ["H", 0.7449, 0.0303, 0.2737], ["H", 0.0129, 0.5901, 0.8232], ["H", 0.8838, 0.1255, 0.9289], ["H", 0.6982, 0.791, 0.7991], ["H", 0.8784, 0.6863, 0.8449]]}, "definitions": "The barrier for holes is the channel's valence edge less the insulator's, and that for electrons is the insulator's conduction edge less the channel's. By our own rule, the glass's valence edge passes over one filled level for every 20 anions, which in oxides usually puts it 0.2 to 0.7 eV under the highest, and with nitrogen can put it further. Its conduction edge passes over up to as many empty levels that are spread over fewer than ten atoms.", "run_times": ["r²SCAN and HSE06 on the channel in our DFT code, 2 runs (3 to 12 atoms): 10 to 58 s each on 16 vCPUs (AMD EPYC).", "melt, quench and vibrations of the glass with PET-MAD, 6 runs (104 atoms): 2,281 to 2,843 s each on 4 vCPUs (AMD EPYC).", "r²SCAN relaxation of the glass in our DFT code, 6 runs (104 atoms): 133 to 531 s each on 16 vCPUs (AMD EPYC).", "levels of the glass in our DFT code, once with HSE06 and twice with dielectric-dependent PBE0, 6 runs (104 atoms): 481 to 760 s each on 16 vCPUs (AMD EPYC).", "melt and quench of the film with PET-MAD, 16 runs (131 atoms): 1,726 to 3,492 s each on 4 vCPUs (AMD EPYC).", "relaxation of the sheet on the film with PET-MAD and D3, 16 runs (167 atoms): 483 to 1,497 s each on 4 vCPUs (AMD EPYC).", "r²SCAN+rVV10 relaxation of the stack in our DFT code, 16 runs (167 atoms): 100 to 223 s each on 16 vCPUs (AMD EPYC, Intel Xeon)."]}